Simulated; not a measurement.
{"material": "amorphous Si₃₇Te₆₃", "nominal_atomic_percent": {"Si": 37.0, "Te": 63.0}, "how_its_cells_were_made": "A learned potential (a NEP) cooled 6 melts of about 100 atoms (starting temperature 1200 K) at 0.7 K/ps, under 0.3 GPa, and another, PET-MAD, annealed them. VASP, in r²SCAN+rVV10 without spin, then relaxed each glass's atoms and volume at 0 K. The melts were cooled under a load, which was chosen to bring six trial glasses near their measured densities. So fast a quench leaves more disorder than a real glass has, and the composition may really crystallise or unmix.", "cell": "Number 6 of 6. One cell's values scatter about the glass's.", "atoms_in_the_cell": {"Si": 37, "Te": 63}, "structure": {"method": "A learned potential's quench, last relaxed in r²SCAN+rVV10 by our DFT code.", "cubic_cell_side_angstrom": 15.364, "positions_angstrom": {"Si": [[10.76, 7.93, 7.98], [6.7, 14.3, 13.26], [6.04, 4.04, 12.98], [4.71, 1.4, 5.42], [3.12, 13.78, 14.47], [14.23, 2.18, 14.08], [12.14, 14.32, 10.16], [3.78, 8.92, 5.3], [2.14, 10.71, 13.05], [9.83, 12.52, 2.68], [7.84, 6.22, 0.33], [1.64, 7.18, 2.7], [15.01, 5.14, 1.1], [10.11, 8.12, 2.34], [5.7, 5.94, 11.61], [4.95, 8.45, 8.21], [12.82, 8.79, 7.27], [1.28, 3.71, 8.52], [3.8, 12.35, 12.72], [12.96, 6.13, 0.47], [10.25, 0.83, 3.57], [11.62, 11.3, 9.46], [2.66, 10.61, 4.19], [4.65, 8.04, 11.98], [0.95, 13.9, 11.43], [2.71, 1.88, 6.5], [7.83, 7.7, 13.87], [13.52, 5.58, 8.71], [7.98, 2.56, 4.94], [8.75, 0.87, 11.78], [1.43, 15.08, 13.42], [2.5, 12.4, 0.95], [10.31, 9.12, 4.47], [2.18, 1.97, 13.61], [2.14, 14.15, 4.36], [15.08, 2.85, 0.76], [11.05, 9.36, 0.57]], "Te": [[12.5, 10.17, 5.17], [7.59, 7.98, 2.15], [5.51, 9.76, 10.28], [0.41, 3.37, 12.52], [6.83, 4.75, 4.41], [0.79, 13.72, 2.26], [0.83, 0.76, 5.23], [4.62, 14.63, 4.06], [0.59, 9.36, 3.44], [4.31, 2.32, 12.21], [4.33, 11.55, 2.5], [5.94, 9.76, 6.29], [8.36, 3.4, 11.98], [11.52, 12.44, 11.73], [11.18, 13.99, 4.29], [1.84, 12.2, 5.96], [1.54, 6.57, 0.22], [12.04, 5.59, 13.59], [9.02, 15.0, 14.01], [9.53, 7.2, 5.9], [2.47, 1.52, 9.01], [4.8, 3.13, 3.55], [7.92, 13.3, 1.39], [8.04, 6.92, 11.5], [6.06, 4.36, 0.13], [3.21, 13.28, 10.41], [0.14, 5.31, 3.55], [10.8, 1.14, 10.26], [1.81, 5.63, 10.09], [6.19, 11.81, 13.28], [5.42, 8.5, 14.34], [14.18, 3.19, 8.3], [11.26, 5.77, 2.44], [6.68, 1.63, 6.95], [6.75, 15.05, 10.83], [8.6, 10.94, 4.25], [14.58, 6.34, 10.82], [2.49, 4.38, 6.4], [11.42, 1.58, 1.46], [11.84, 11.59, 1.46], [9.53, 9.6, 13.92], [1.68, 10.17, 0.08], [5.12, 15.2, 15.08], [6.32, 6.38, 7.88], [9.26, 4.31, 1.03], [7.79, 0.94, 2.99], [14.36, 15.02, 14.21], [4.04, 7.12, 3.51], [14.17, 6.8, 6.62], [13.81, 10.07, 9.18], [11.88, 2.85, 13.48], [2.55, 8.2, 7.39], [9.59, 9.8, 9.19], [14.65, 14.99, 9.82], [5.03, 4.6, 9.56], [13.42, 8.57, 0.14], [10.46, 2.56, 5.42], [11.41, 13.31, 7.97], [11.05, 5.76, 9.27], [2.16, 8.45, 11.92], [15.3, 11.77, 12.34], [2.19, 2.23, 0.78], [13.9, 1.77, 2.74]]}}, "density": {"method": "The volume that VASP's r²SCAN+rVV10 gave after the learned potential's quench.", "known_error": "It was about 4% under the measured density in 32 chalcogenide glasses and films.", "g_per_cm3": 4.16}, "thermal_conductivity": {"method": "Calculated by the harmonic theory of Allen and Feldman, in r²SCAN+rVV10 without spin, by our plane-wave PAW DFT code. That relaxed the cell's atoms again at its volume, to 0.003 eV/Å, and found its force constants by perturbation theory, at 300 eV and Γ. They were interpolated to 4×4×4 wavevectors, with the long-ranged forces of the Born charges. A mode's diffusivity sums its couplings to the others by the heat flux, and we gave that sum's delta function a Gaussian's standard deviation of 0.36 meV, which is four spacings of the lower half of the modes. The modes have Bose–Einstein statistics, and the structure is frozen at every temperature. Anharmonicity, the long free paths of sound waves, any electrons' heat and a film's interfaces are left out.", "known_error": "It usually reads low, and it failed its check on changes. For about 35 chalcogenide glasses and films at room temperature, it gave a median of about 0.75 of the measured value, and 0.6 to 1.15 for eight in ten. Most bulk selenides read about 0.7, as did Ge₂Sb₂Te₅, the best-measured film, while one laboratory's films and two Te-rich glasses mostly read high. It followed the changes among bulk Ge–Ga–Se glasses, but among like tellurides it did worse than assuming none. Other temperatures are unchecked, and many such glasses soften or crystallise below 600 K.", "at_300_k_w_per_m_k": 0.123, "along_x_y_and_z_at_300_k_w_per_m_k": [0.11, 0.145, 0.115], "by_temperature_w_per_m_k": {"100 K": 0.108, "150 K": 0.115, "200 K": 0.119, "250 K": 0.122, "300 K": 0.123, "400 K": 0.125, "500 K": 0.126, "600 K": 0.126}}, "dielectric_response": {"method": "Perturbation theory in r²SCAN+rVV10 by our DFT code, on one shifted k-point, with the ions' part from the harmonic modes at Γ. One soft mode can dominate that part in a cell.", "known_error": "These weren't checked against measurements, and defect levels in a quenched cell's gap can inflate them. In 99 chalcogenide cells the electronic constant was a median 6% above that of a method in VASP, and the static one 9%.", "electronic_dielectric_constant": 7.79, "static_dielectric_constant": 9.57, "mean_born_charges_e": {"Si": 1.52, "Te": -0.89}}, "run_times": ["r²SCAN+rVV10 relaxation, perturbation theory with a field and Allen–Feldman sums in our DFT code (100 atoms): 3,184 s on 16 vCPUs (Intel Xeon)."]}